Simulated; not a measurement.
{"formula": "K2LaUS4", "space_group": "P2/m", "property": "Bader charges", "method": {"name": "r²SCAN+rVV10, with Bader's analysis of the density", "program": "our DFT code", "known_error": "In our tests on over 100 crystals, our DFT code's and VASP's mean charges of an element differed by 0.01 e in the median, and by about 0.3 e at most, in perchlorates, where our DFT code's match a calculation with all the electrons."}, "notes": ["A Bader charge is not an oxidation state: in a salt it's usually smaller, and in an alloy it also counts how the atoms share the space.", "Our own script averages the atoms' charges, and gives any maximum of the density on a bond between two like atoms of a non-metal or metalloid to those atoms.", "The values leave out spin–orbit coupling.", "The remaining notes are on the crystal's structure and ground state.", "A partly filled 5f shell has several states in r²SCAN, and a calculation can end in one that is up to 0.1 eV per atom above the lowest, with another gap and another ranking of the magnetic orders.", "The ground state's moments on uranium are the spins alone, without the orbital moments that spin–orbit coupling brings. The real moments on uranium, and their order, may be quite different, or they may vanish.", "r²SCAN puts the filled 5f levels of uranium too high and the empty ones too low, so the real gap may be much wider than r²SCAN's.", "r²SCAN+rVV10 can choose the wrong magnetic order, or give one to a crystal that really has none."], "caution": "The crystal's structure or ground state is in some doubt; see the notes after the results.", "structure": {"cell": {"a": 7.292, "b": 4.208, "c": 7.665, "beta": 108.54}, "sites": [["K", "1a", 0, 0, 0], ["K", "1e", 0.5, 0.5, 0], ["La", "1f", 0, 0.5, 0.5], ["U", "1g", 0.5, 0, 0.5], ["S", "2m", 0.2435, 0, 0.7122], ["S", "2n", 0.2704, 0.5, 0.2913]], "relaxed_in": "r²SCAN+rVV10", "starting_structure": "a calculated one from the Alexandria database"}, "values": {"mean_charges_e": {"K": 0.8, "La": 1.89, "U": 1.94, "S": -1.36}, "mean_basin_volumes_Å3": {"K": 21.2, "La": 21.4, "U": 21.9, "S": 34.3}}, "ground_state": {"method": "r²SCAN+rVV10", "program": "our DFT code", "energy_above_hull_meV_per_atom": 5, "magnetic_order": "ferromagnetic", "kind_of_order_is_decided_in_this_method": false}, "notes_on_the_results": {"notes": ["The remaining notes are on the crystal's structure and ground state.", "The magnetic order is undecided, since the lowest states are too close to rank with confidence."]}, "run_times": {"this_property": ["Our DFT code, r²SCAN+rVV10 single point with Bader charges (8 atoms, 448 k-points, spin-polarised): 7.5 min on 16 vCPUs (Intel Xeon)."]}}